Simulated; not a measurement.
{"formula": "Ba2Ag5GaAl4", "space_group": "Amm2", "property": "relaxed structure and formation energy", "method": {"name": "r²SCAN", "program": "dft", "known_error": "On alloys and other crystals with few anions or none in our tests, it missed measured formation enthalpies by 0.05 eV per atom and volumes by 1.5% on average. Its competing phases and elements may have used any of our builds. Put on one zero, their energies agreed within 0.13 meV per atom in nine of ten, but about one magnetic run in fifty ended in another state."}, "notes": ["A learned potential took the relaxation's first steps, and DFT finished it. No distortion of lower symmetry was looked for, except any that an order of spins or orbitals brings, so the crystal may be unstable against one.", "The hull is built from a list of measured and predicted phases of these elements, in the same method. Most of those were relaxed by a learned potential and then loosely by DFT, which in a few left the potential's cell as it was.", "In our tests the cohesive energies of 22 transition metals missed by 0.4 eV per atom on average, and a compound carries its elements' errors in proportion.", "The states at the Fermi level are averaged over about 0.1 eV.", "A label such as Ba1 counts that element's sites, in the structure's order.", "The formation energy is relative to bcc Ba, fcc Ag, α-Ga and fcc Al.", "Our list of phases has no other structure of this formula, so none was compared."], "values": {"formation_energy_eV_per_atom": -0.32, "energy_above_hull_meV_per_atom": 0, "cohesive_energy_eV_per_atom": 3.29, "band_gap_eV": 0.0, "states_at_fermi_level_per_eV_per_atom": 0.34, "unenhanced_sommerfeld_coefficient_mJ_per_K2_per_mol_of_atoms": 0.8, "density_g_per_cm3": 6.21, "volume_Å3_per_atom": 22.1, "magnetic_order": "none", "dimensions_of_bonding": 3, "is_polar": true, "nearest_neighbours_Å": {"Ag–Al": 2.63, "Ag–Ga": 2.71, "Ba–Ag": 3.44}, "neighbours": {"Ba1": "9 Ag (7 at 3.44 to 3.53 and 2 at 4.06 Å), 2 Ga at 3.49 Å, 8 Al (4 at 3.84 and 4 at 3.93 Å) and 2 Ba at 4.11 Å", "Ba2": "10 Ag (8 at 3.47 to 3.56 and 2 at 4.14 Å), 1 Ga at 3.51 Å, 8 Al (4 at 3.80 and 4 at 3.91 Å) and 2 Ba at 4.11 Å", "Ag1": "4 Al at 2.68 Å, 2 Ag at 2.89 Å, 2 Ga at 3.05 Å and 3 Ba (1 at 3.45 and 2 at 3.53 Å)", "Ag2": "4 Al (2 at 2.63 and 2 at 2.75 Å), 3 Ag (1 at 2.89 and 2 at 3.03 Å) and 4 Ba (1 at 3.44, 2 at 3.56 and 1 at 4.06 Å)", "Ag3": "4 Al (2 at 2.63 and 2 at 2.78 Å), 1 Ga at 2.71 Å, 2 Ag at 3.03 Å and 4 Ba (1 at 3.47, 2 at 3.53 and 1 at 4.14 Å)", "Ga": "4 Ag (2 at 2.71 and 2 at 3.05 Å), 4 Al at 2.74 Å and 3 Ba (2 at 3.49 and 1 at 3.51 Å)", "Al": "5 Ag at 2.63 to 2.78 Å, 1 Ga at 2.74 Å, 2 Al at 2.75 and 2.76 Å and 4 Ba at 3.80 to 3.93 Å"}, "lowest_mixture_of_other_formulas": [{"formula": "Ba2Ag5Al5", "space_group": "Amm2", "share_of_atoms": 0.45, "formation_energy_eV_per_atom": -0.306, "structure_is_from": "the Materials Project"}, {"formula": "BaAg3Al2", "space_group": "Cmcm", "share_of_atoms": 0.425, "formation_energy_eV_per_atom": -0.292, "structure_is_from": "OQMD"}, {"formula": "BaGa4", "space_group": "I4/mmm", "share_of_atoms": 0.104, "formation_energy_eV_per_atom": -0.509, "structure_is_from": "the Materials Project"}, {"formula": "Ag4Al", "space_group": "P2_13", "share_of_atoms": 0.021, "formation_energy_eV_per_atom": -0.062, "structure_is_by_analogy": true}], "energy_above_that_mixture_meV_per_atom": -4}, "structure": {"cell": {"a": 5.516, "b": 11.051, "c": 8.701}, "sites": [["Ba", "2a", 0, 0, 0], ["Ba", "2b", 0.5, 0, 0.3502], ["Ag", "2a", 0, 0, 0.6039], ["Ag", "4d", 0, 0.2007, 0.3914], ["Ag", "4e", 0.5, 0.1942, 0.9429], ["Ga", "2b", 0.5, 0, 0.7534], ["Al", "8f", 0.2503, 0.2026, 0.6651]], "relaxed_in": "r²SCAN", "before_relaxation": {"source": "a calculated one, made by putting other elements into a structure from the Materials Project or the Crystallography Open Database and relaxing it with the learned potential PET-OMat", "space_group": "Amm2", "cell": {"a": 5.532, "b": 11.147, "c": 8.796}, "sites": [["Ba", "2a", 0, 0, 0], ["Ba", "2b", 0.5, 0, 0.3484], ["Ag", "2a", 0, 0, 0.6017], ["Ag", "4d", 0, 0.2009, 0.3911], ["Ag", "4e", 0.5, 0.1925, 0.9408], ["Ga", "2b", 0.5, 0, 0.7504], ["Al", "8f", 0.2503, 0.2044, 0.6632]]}}, "notes_on_the_results": {"notes": ["No lower state came from starting with parallel spins."]}, "run_times": {"relaxation_and_ground_state": ["The learned potential PET-MAD, first guess at the structure, which DFT may not use (12 atoms): 15 s on 4 vCPUs (AMD EPYC).", "r²SCAN single point, 4 runs (12 atoms): from 15 s (120 k-points, light settings) to 29 s (120 k-points, spin-polarised, light settings) on 4 vCPUs (AMD EPYC), summing to 93 s.", "r²SCAN single point (12 atoms, 336 k-points): 16 s on 16 vCPUs (AMD EPYC).", "r²SCAN relaxation (12 atoms, 180 k-points, 5 steps): 18 s on 16 vCPUs (AMD EPYC).", "r²SCAN single point with band energies (12 atoms, 192 k-points, bands at 144 k-points): 23 s on 16 vCPUs (AMD EPYC).", "Together these used 22 vCPU-minutes."]}}